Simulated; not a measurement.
{"formula": "ZrF4", "space_group": "I4_1/amd", "property": "refractive index and optical absorption", "method": {"name": "r²SCAN by independent particles, moved to HSE06's gap, without excitons, local fields, phonons or spin–orbit coupling", "program": "dft", "known_error": "In our tests on 54 crystals with direct gaps over 1.2 eV, it missed the refractive index measured below the gap by 3% on average, while Abbe numbers were about a quarter too high, and absorption near the edge was often only half the measured."}, "notes": ["The onsets rest on HSE06's gap, which is too narrow in such halides, and leave out excitons, which lower a real edge and so take back part of that error. In our tests on five, that gap lay from 1.5 eV under the measured edge of absorption to 0.3 above it.", "The remaining notes are on the crystal's structure and ground state.", "The gap of a halide in r²SCAN is typically 25 to 35% too narrow, by our tests."], "structure": {"origin_choice": 2, "cell": {"a": 6.532, "c": 5.676}, "sites": [["Zr", "4a", 0, 0.75, 0.125], ["F", "16h", 0, 0.0603, 0.1921]], "relaxed_in": "r²SCAN", "starting_structure": "a calculated one from the Alexandria database"}, "values": {"refractive_index_at_long_wavelengths": 1.61, "electronic_permittivity": 2.58, "refractive_index_at_589_nm": 1.62, "refractive_index_at_589_nm_by_polarisation": {"across c": 1.63, "along c": 1.59}, "birefringence_at_long_wavelengths": 0.042, "birefringence_at_589_nm": 0.043, "abbe_number": 74, "onset_of_direct_absorption_at_1_per_μm_eV": 8.35, "onset_above_band_gap_eV": 0.29, "onset_of_direct_absorption_at_10_per_μm_eV": 8.88, "direct_absorption_at_589_nm_per_μm": 0, "efficiency_of_an_ideal_solar_cell_0.5_μm_thick_by_direct_absorption_percent": 0.0}, "measured": ["Measured on ZrF4 (phase not stated): refractive index 1.59 (monoclinic).", "Measured on ZrF4 (monoclinic, C2/c): refractive index 1.59 (at 589 nm)."], "ground_state": {"method": "r²SCAN", "program": "dft", "energy_above_hull_meV_per_atom": 49, "magnetic_order": "none"}, "notes_on_the_results": {"notes": ["Every transition is moved up by 1.55 eV, which makes the least direct gap 8.07 eV, as in HSE06. That is also its band gap, to within 0.02 eV.", "The transition across r²SCAN's least direct gap, at Γ, is forbidden or nearly so: its Kane energy 2|p|²/m is under 0.01 eV. The first transition at that point whose mean Kane energy is 1 eV or more lies 1.02 eV higher.", "Some polarisation reaches 1 per μm at 8.34 eV, and at 8.49 eV all of them do, a spread of 0.16 eV. By axis, it is first reached at 8.34 eV across c and 8.49 eV along c. In between, the strongest absorption falls back to 1.0 per μm, at 8.49 eV.", "Up to 15 eV, the mean ε₂, smoothed by 0.1 eV, has peaks of 4.5 at 10.9 eV and 5.6 at 12.2 eV.", "The remaining notes are on the crystal's structure and ground state.", "The crystal lies 49 meV per atom above another structure of this formula, a measured one (COD 2019609) in space group P2_1/c."]}, "run_times": {"this_property": ["HSE06 single point with band energies (10 atoms, 45 k-points, bands at 5 k-points): 11 s on 16 vCPUs (Intel Xeon).", "r²SCAN single point with independent-particle optics (10 atoms, 5×5×5 k-mesh, 82 bands, k·p interpolation between the k-points): 63 s on 4 vCPUs (Intel Xeon).", "r²SCAN single point with independent-particle optics (10 atoms, 5×5×5 k-mesh, 1 k-point for the optics, 32 empty bands): 13 s on 4 vCPUs (Intel Xeon).", "Together these used 8.0 vCPU-minutes."]}}